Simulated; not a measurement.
{"formula": "HfTiN2", "space_group": "P4/mmm", "property": "dilute substitutional solute", "of": {"solute": "Fe"}, "method": {"name": "r²SCAN supercell, relaxed in a fixed cell and corrected for its strain", "program": "dft", "known_error": "In pure non-magnetic metals, plain r²SCAN missed 22 measured heats of solution by 0.13 eV on average and up to 0.5, 32 changes of volume by 0.6 Å³ and up to 3.8, with transition metals' the worst, and 18 bindings with a vacancy by 0.07 eV and up to 0.2, and all three heats at saturation were 0.3 to 0.7 eV too high; no compound was checked."}, "notes": ["One atom of Fe took the place of one of Ti or Hf or N in a supercell of 68 atoms that repeats every 9.3 Å, and the atoms were relaxed in the fixed cell. Each of four unlike sites was calculated.", "No site between the atoms was calculated. Each relaxation kept its starting symmetry, so a lower form with less would have been missed. Zero-point motion and the entropy of vibrations are left out.", "An element's sites are numbered in the order in which the structure lists them.", "The values leave out spin–orbit coupling."], "structure": {"cell": {"a": 3.116, "c": 4.395}, "sites": [["Hf", "1a", 0, 0, 0], ["Ti", "1d", 0.5, 0.5, 0.5], ["N", "1b", 0, 0, 0.5], ["N", "1c", 0.5, 0.5, 0]], "relaxed_in": "r²SCAN", "starting_structure": "an ordered model of a disordered alloy, made by putting other elements into a structure from the Materials Project or the Crystallography Open Database and relaxing it with the learned potential PET-OMat"}, "values": {"replaces": "Ti", "heat_of_solution_from_its_element_eV": 0.92, "chemical_potential_of_the_replaced_atom_for_that_heat_from_its_element_eV": -2.13, "heat_of_solution_at_saturation_eV": 0.92, "change_of_volume_Å3_per_solute_atom": 0.5, "solute_moment_μB": 3.1}, "ground_state": {"method": "r²SCAN", "program": "dft", "energy_above_hull_meV_per_atom": 46, "magnetic_order": "none"}, "notes_on_the_results": {"notes": ["Its heat of solution on Ti is 0.92 eV, counted from ferromagnetic bcc Fe (space group Im-3m). That is for the growth of the host that favours the solute most, with a chemical potential, counted from the element at 0 K, of −2.13 eV for Ti, in equilibrium with solid TiN from the Materials Project and solid Hf₁₁N₁₂ from OQMD. It would be 1.27 eV on Hf, 3.30 eV on N1 and 4.64 eV on N2, in the growth that favours each. So those differences aren't site preferences. In a growth in which the host is poorest in Ti, the Fe prefers the site of Ti to that of Hf by 0.35 eV. In a growth in which the host is poorest in Hf, the Fe prefers the site of Ti to that of Hf by 0.35 eV. In a growth in which the host is poorest in N, the Fe prefers the site of Ti to that of Hf by 0.35 eV. None of the compounds of Fe that were calculated would form first in that growth, so the heat at saturation is the same. The higher that is, the less dissolves. The host lies 46 meV per atom above its competing phases, which set the chemical potentials. Its own atoms' are on average that much higher, and one element's may be several times that, which would shift the heats. r²SCAN puts the magnetic metal Fe too low in energy beside many of its compounds, so a heat that is counted from it may be some tenths of an eV too high, above all where the solute loses its moment.", "Relaxing moves the nearest atoms: 6 N by 0.06 Å outwards on average. By the cell's stress and the host's bulk modulus, each atom of Fe would swell the crystal by 0.5 Å³, or 4% of a mean atom's volume. The Fe has a moment of 3.14 μB. A real solute's may fluctuate or be screened, which this calculation can't show, and its size and heat depend on it. The cell has a net moment of 3.75 μB, along the solute's. The host's largest moments, up to 0.15 μB, are on 4 Ti at 4.4 Å and 2 Ti at 5.4 Å from the solute's site.", "The remaining notes are on the crystal's structure and ground state.", "Another structure of this formula, one from Alexandria in space group I4_1/amd, lies 6 meV per atom below the crystal."]}, "run_times": {"this_property": ["Choice of a supercell: 3 s on 16 vCPUs (Intel Xeon).", "r²SCAN single point (4 atoms, 3,570 k-points): 54 s on 4 vCPUs (Intel Xeon 6975P-C).", "r²SCAN single point, 10 runs: from 20 s (4 atoms, 3,570 k-points) to 16 min (68 atoms, 210 k-points, spin-polarised) on 16 vCPUs (AMD EPYC), summing to 42 min.", "r²SCAN relaxation in a fixed cell, 14 runs (68 atoms, 3×3×3 k-mesh): from 45 s (4 steps) to 3.3 min (spin-polarised, 5 steps) on 16 vCPUs (AMD EPYC), summing to 25 min.", "Together these used 18 vCPU-hours.", "Its runs, timed or not, include those on the perfect crystal, but not any shared ones behind its elements' energies and its competing phases."]}}